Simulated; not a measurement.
{"formula": "Co4AlGe3", "space_group": "R3", "property": "Bader charges", "method": {"name": "r²SCAN, with Bader's analysis of the density", "program": "our DFT code", "known_error": "In our tests on over 100 crystals, our DFT code's and VASP's mean charges of an element differed by 0.01 e in the median, and by about 0.3 e at most, in perchlorates, where our DFT code's match a calculation with all the electrons."}, "notes": ["Sites are numbered by element in the order of the structure's list, and are given only where an element's atoms differ by 0.05 e or more.", "A Bader charge is not an oxidation state: in a salt it's usually smaller, and in an alloy it also counts how the atoms share the space.", "Our own script averages the atoms' charges, and gives any maximum of the density on a bond between two like atoms of a non-metal or metalloid to those atoms.", "Electrons between the atoms, as in an electride, count as an atom's unless the density has a maximum there.", "The remaining notes are on the crystal's structure and ground state.", "r²SCAN puts the magnetic metals Cr, Fe and Co too low in energy beside many of their compounds, so one that has been made can seem unstable, most of all where that element is among its competing phases.", "r²SCAN can give a metal moments that are too large, or that the real one lacks, and can choose the wrong order."], "structure": {"cell": {"a": 6.46, "c": 8.062}, "sites": [["Co", "3a", 0, 0, 0], ["Co", "9b", 0.0146, 0.2581, 0.477], ["Al", "3a", 0, 0, 0.7009], ["Ge", "9b", 0.0985, 0.7114, 0.9111]], "relaxed_in": "r²SCAN", "starting_structure": "a calculated one, made by putting other elements into a structure from the Materials Project or the Crystallography Open Database and relaxing it with the learned potential PET-OMat"}, "values": {"mean_charges_e": {"Co": -0.44, "Al": 1.95, "Ge": -0.06}, "charges_of_unlike_sites_e": {"Co1": -0.34, "Co2": -0.47}, "mean_basin_volumes_Å3": {"Co": 12.6, "Al": 5.5, "Ge": 13.8}}, "ground_state": {"method": "r²SCAN", "program": "our DFT code", "energy_above_hull_meV_per_atom": 54, "magnetic_order": "ferromagnetic"}, "run_times": {"this_property": ["Our DFT code, r²SCAN single point with Bader charges (8 atoms, 896 k-points, spin-polarised): 80 s on 16 vCPUs (AMD EPYC)."]}}